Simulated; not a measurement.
{"formula": "CeAl2", "space_group": "Fd-3m", "property": "relaxed structure and ground state", "method": {"name": "BLYP", "program": "dft", "in_general": "The crystal is relaxed with density functional theory in a plane-wave PAW code, using BLYP, a GGA functional, with spin. DFT starts from a learned potential's guess (PET-MAD or PET-OMat) where that lies near the starting structure, and from the starting structure too where the guess goes far. A few collinear magnetic orders are tried wherever a moment survives, and the relaxation keeps the starting symmetry unless such an order lowers it. All this is at 0 K, for perfectly ordered crystals, without zero-point energy, spin–orbit coupling, a Hubbard U or long-range dispersion forces."}, "notes": ["Ce's 4f electrons are in the valence. Functionals often place such levels poorly, and we haven't tested BLYP on them."], "structure": {"origin_choice": 2, "cell": {"a": 8.104}, "sites": [["Ce", "8a", 0.125, 0.125, 0.125], ["Al", "16d", 0.5, 0.5, 0.5]], "relaxed_in": "BLYP", "starting_structure": "a measured one from the Crystallography Open Database", "before_relaxation": {"space_group": "Fd-3m", "origin_choice": 2, "cell": {"a": 8.05}, "sites": [["Ce", "8a", 0.125, 0.125, 0.125], ["Al", "16d", 0.5, 0.5, 0.5]]}}, "values": {"volume_Å3_per_atom": 22.18, "density_g_per_cm3": 4.84, "formation_energy_eV_per_atom": -0.483, "band_gap_eV": 0.0, "magnetic_order": "ferromagnetic", "net_spin_moment_μB_per_formula_unit": 0.98, "largest_atomic_spin_moment_μB": 0.84}, "measured": ["Measured at an unlisted temperature: a = 8.050 Å (Lees and Coles, Journal of Magnetism and Magnetic Materials 116, 386, 1992; COD 1540243). The relaxed volume is 2.0% larger."], "notes_on_the_results": {"notes": ["Relaxed CeAl₂: space group Fd-3m, 6 atoms in the primitive cell, 22.18 Å³ per atom, 4.84 g/cm³", "Neighbours: Ce has 12 Al at 3.36 Å and 4 Ce at 3.51 Å. Al has 6 Al at 2.87 Å and 6 Ce at 3.36 Å [icosahedron].", "Formation energy: −0.483 eV per atom, from fcc Ce (space group Fm-3m) and fcc Al (space group Fm-3m).", "Magnetism: ferromagnetic, with a net moment of 0.98 μB per formula unit (μ₀M = 0.172 T). The moments within atomic spheres, whose radii are about 0.4 of each atom's shortest bond and so grow with it, are Ce 0.84 μB.", "This is the lowest state found from seven collinear starts. On the structure relaxed from parallel spins, rougher runs with fewer k-points give the states these energies in meV per Ce, by the share of Ce–Ce pairs that are opposed: parallel, 0; 1/4 at 3.51 Å and 3/4 at 6.72 Å, +11.2; 1/4 at 3.51 Å and 7/12 at 6.72 Å, +11.4; half at 3.51 Å and half at 6.72 Å, +11.5. With the full k-points, and relaxed only where that promised a gain, the best other state of short period lies 12.0 meV per Ce higher. An order that turns over less often, as with two layers up and two down, or unevenly, as with one spin in four, lies closer to parallel spins, at +9.9 meV per Ce with the full k-points, but isn't counted as the best other state. The list leaves out further states, from +20 up.", "Band gap (BLYP): none, so it is a metal. The density of states at the Fermi level, averaged over about 0.1 eV, is 2.52 per eV per atom. Its spin polarisation is 68%, in favour of the majority spin."]}, "run_times": {"this_calculation": ["BLYP single point, 13 runs: from 5 s (6 atoms, 6×6×6 k-mesh, light settings) to 54 s (12 atoms, 108 k-points, spin-polarised, light settings) on 4 vCPUs (Intel Xeon), summing to 5.1 min.", "BLYP single point, 3 runs (spin-polarised): from 30 s (24 atoms, 108 k-points, light settings) to 1.9 min (24 atoms, 216 k-points) on 16 vCPUs (Intel Xeon), summing to 3.1 min.", "BLYP relaxation (6 atoms, 7×7×7 k-mesh, spin-polarised, 5 steps): 47 s on 4 vCPUs (Intel Xeon).", "BLYP single point with band energies (6 atoms, 864 k-points, bands at 72 k-points, spin-polarised): 26 s on 4 vCPUs (Intel Xeon).", "Together these used 75 vCPU-minutes."]}}